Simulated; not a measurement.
{"formula": "TaWC", "space_group": "P3m1", "property": "Bader charges", "method": {"name": "r²SCAN, with Bader's analysis of the density", "program": "our DFT code", "known_error": "In our tests on over 100 crystals, our DFT code's and VASP's mean charges of an element differed by 0.01 e in the median, and by about 0.3 e at most, in perchlorates, where our DFT code's match a calculation with all the electrons."}, "notes": ["A Bader charge is not an oxidation state: in a salt it's usually smaller, and in an alloy it also counts how the atoms share the space.", "Our own script averages the atoms' charges, and gives any maximum of the density on a bond between two like atoms of a non-metal or metalloid to those atoms.", "Electrons between the atoms, as in an electride, count as an atom's unless the density has a maximum there.", "The values leave out spin–orbit coupling."], "values": {"mean_charges_e": {"Ta": 1.3, "W": 0.54, "C": -1.83}, "mean_basin_volumes_Å3": {"Ta": 13.4, "W": 15.8, "C": 10.0}}, "structure": {"cell": {"a": 3.088, "c": 4.757}, "sites": [["Ta", "1a", 0, 0, 0], ["W", "1b", "1/3", "2/3", 0.4947], ["C", "1c", "2/3", "1/3", 0.739]], "relaxed_in": "r²SCAN", "starting_structure": "a calculated one from the Alexandria database"}, "ground_state": {"method": "r²SCAN", "program": "our DFT code", "energy_above_hull_meV_per_atom": 98, "magnetic_order": "none"}, "run_times": {"this_property": ["Our DFT code, r²SCAN single point with Bader charges (3 atoms, 6,174 k-points): 21 s on 4 vCPUs (AMD EPYC)."]}}